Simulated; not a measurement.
{"formula": "La3TaO7", "space_group": "Cmcm", "property": "electronic permittivity and Born charges", "method": {"name": "HSE06 perturbation theory, with the ions held, on the structure from r²SCAN", "program": "dft", "known_error": "In our tests of HSE06 on 19 crystals without moments, the electronic permittivity was typically 2% from the measured one, and at worst 35% too low."}, "notes": ["Those differ slightly, which adds to the error of any difference between the runs, and can by itself fail a check.", "The indices and the reflectance, at normal incidence, hold well below the gap and above the vibrations, and the polarisability is by Clausius and Mossotti's relation. A single permittivity is a mean over directions, and the single index and the reflectance follow from the mean electronic permittivity. The principal indices are listed lowest first, and the birefringence is their spread.", "Tensors have x along a and y in the plane of a and b, and a Born tensor is that of the atom at its site's listed position, with a row for each direction of the field. An element's sites are numbered in the structure's order.", "The structure's stability wasn't tested in HSE06.", "The values leave out spin–orbit coupling.", "The remaining notes are on the crystal's structure and ground state.", "A crystal with this formula and space group has been made, but this one began from another, predicted structure, and needn't have the same arrangement of atoms.", "In a wide-gap oxide of Ti, V, Nb, Ta, Mo or W, the gap in r²SCAN is typically 0 to 15% below the measured edge of absorption, by our tests."], "caution": "Some of these results are doubtful; see the notes after them.", "values": {"electronic_permittivity": 4.13, "refractive_index": 2.03, "principal_refractive_indices": [2.025, 2.033, 2.04], "birefringence": 0.015, "reflectance_below_the_gap": 0.116, "electronic_polarisability_Å3_per_formula_unit": 20.4, "electronic_permittivity_tensor": [[4.13, 0, 0], [0, 4.16, 0], [0, 0, 4.1]], "born_charges_e": [{"site": "La1", "mean": 4.09, "tensor": [[3.89, 0, 0], [0, 3.7, 0.06], [0, 0.01, 4.67]]}, {"site": "La2", "mean": 4.19, "tensor": [[4.01, 0.15, 0], [0.37, 4.55, 0], [0, 0, 4.0]]}, {"site": "Ta", "mean": 6.93, "tensor": [[7.31, 0, 0], [0, 6.67, -0.45], [0, -1.03, 6.81]]}, {"site": "O1", "mean": -2.79, "tensor": [[-2.87, 0, 0], [0, -2.96, 0], [0, 0, -2.53]]}, {"site": "O2", "mean": -2.84, "tensor": [[-1.55, 0, 0], [0, -1.96, 0], [0, 0, -5.0]]}, {"site": "O3", "mean": -2.76, "tensor": [[-3.06, 0, 0], [0, -2.59, 0], [0, 0, -2.64]]}, {"site": "O4", "mean": -2.75, "tensor": [[-2.93, 1.15, -0.17], [1.14, -2.99, 0.19], [-0.23, 0.25, -2.33]]}]}, "structure": {"cell": {"a": 7.731, "b": 11.073, "c": 7.825}, "sites": [["La", "4a", 0, 0, 0], ["La", "8g", 0.2345, 0.2661, 0.25], ["Ta", "4b", 0, 0.5, 0], ["O", "4c", 0, 0.1333, 0.25], ["O", "4c", 0, 0.4513, 0.25], ["O", "4c", 0, 0.8715, 0.25], ["O", "16h", 0.1884, 0.3789, 0.5264]], "relaxed_in": "r²SCAN", "starting_structure": "a guess, made by putting other elements into another crystal's structure, and relaxing or resizing it with learned potentials"}, "ground_state": {"method": "r²SCAN", "program": "dft", "energy_above_hull_meV_per_atom": 6, "magnetic_order": "none"}, "notes_on_the_results": {"notes": ["The field's k-mesh was a little too coarse. So HSE06's response is corrected by two thirds of the change that r²SCAN shows from that mesh to a converged one, since HSE06's electronic permittivity changed by about that share in our tests. Uncorrected, the mean electronic permittivity is 4.07.", "The remaining notes are on the crystal's structure and ground state.", "The crystal lies 6 meV per atom above another structure of this formula, one from the Materials Project in space group Cmcm too but with its atoms arranged differently."]}, "run_times": {"this_property": ["HSE06 single point (22 atoms, 8 k-points): 28 s on 16 vCPUs (AMD EPYC).", "HSE06 DFPT permittivity and Born charges with their ground state (22 atoms, 8 k-points): 9.8 min on 16 vCPUs (AMD EPYC).", "r²SCAN DFPT permittivity and Born charges with their ground state (22 atoms, 8 k-points): 3.8 min on 4 vCPUs (AMD EPYC).", "r²SCAN DFPT permittivity and Born charges with their ground state (22 atoms, 36 k-points, further k-points of its own for the field's response): 12 s on 16 vCPUs (AMD EPYC).", "Together these used 3.0 vCPU-hours."]}}